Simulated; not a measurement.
{"step": "CH2C* → CHC* + H*", "face": "NiSi(010)", "about": "Part of a network of reactions for the thermal atomic layer deposition of NiSi on itself. The slab was cut from the crystal at rev-vdW-DF2's lattice (a = 5.156, b = 3.364, c = 5.600 Å), and is 6.7 Å thick, with its lowest 40% of atoms held and Ni and Si outermost. In rev-vdW-DF2 its surface energy is 16% above that of the lowest face that was tried, (111), at chemical potentials midway between those of the film's equilibria with its two neighbouring solids. In rev-vdW-DF2's tests of this slab with Cl, CO and an adatom, a finer k-mesh than the energies' moved an energy of adsorption by up to 0.01 eV (0.9%), a wider cell (where the site was the same) by 0.05 eV (3.9%), and more held layers by 0.03 eV (2.3%), where the percentages are of those energies' mean size. Large adsorbates in the wide cell also shift the top atoms sideways, by up to 0.5 Å, which those tests don't cover. ", "method": "Plane-wave PAW DFT in our DFT code. rev-vdW-DF2 made the structures and vibrations, from starts that learned potentials proposed, and r²SCAN+rVV10, optB88-vdW and RPBE are single points on those structures. optB88-vdW is close kin to rev-vdW-DF2, so their agreement shows little, and RPBE has no dispersion, so it binds large fragments too weakly. A star marks what is adsorbed. Each fragment is alone in its cell on a clean face, where a film that grows is crowded and rough. Energies are electronic, with no zero-point energy unless they say so. The slab is Ni40Si40, with its lowest 32 atoms held, in a cell of 1.16 nm² by 22.5 Å, with a dipole correction. Its k-mesh is 2×2 shifted for structures and 3×3 shifted for energies, which are extrapolated from a Gaussian smearing of 0.2 eV. Each energy had a search for lower electronic states. rev-vdW-DF2's also tested for a magnet, and the other methods have spin only where it found one. Wavenumbers are with the slab held still, so by the reduced mass the stretch of a bond to one of its atoms is too low, by up to about half where that atom is much the lighter. Reactants and products are each at their lowest found, and apart, from runs that aren't among those timed here. Atoms count as bonded within 1.22 times the sum of their covalent radii plus 0.1 Å, and hollows of different stacking aren't told apart.", "search": "The learned potential PET-MAD began 18 scans and 40 guesses with the bonds half made, and refined the lowest, which it also tried at 24 other places. Another learned potential climbed from 32 copies of the lowest tops. DFT tried 3 of the lowest paths, and a lower one may exist. Moves between sites and conformers are taken to be faster than the step. One calculator jumped between all these structures, which is the likely cause of any warning on its trajectory's energy.", "known_errors": ["Against 15 barriers of small molecules on Ru, Rh, Ir and NiAl, derived from measurements (three are those of functionals that match molecular beams, one of them RPBE), the mean absolute error was 0.41 eV (46% of the mean size) in rev-vdW-DF2, 0.50 (55%) in r²SCAN+rVV10, 0.35 (39%) in optB88-vdW and 0.16 (18%) in RPBE. On average rev-vdW-DF2 put the 7 from the gas 0.56 eV (77%) too low, the 5 splittings on the surface 0.29 eV (31%) too low and the 3 recombinations 0.28 eV (22%) too high. In rev-vdW-DF2, 29 differences between them of over 0.2 eV (0.87 on average) were 58% off, and 86% had the right sign. So rev-vdW-DF2 missed our pass mark (0.2 eV and 25%, with differences under 50% off and 85% right in sign). RPBE met it. Trends between faces are barely tested. No measured case had a halogen, a precursor or a large ligand, or was on Mo or a silicide.", "A random 162 steps were searched again on PET-MAD alone, about three times as hard and from another seed. In rev-vdW-DF2 its top was over 0.1 eV lower (about 14% of a typical barrier) in 24, and that much higher in 11. Only 10 of the lower ones were converged saddles that lead to the products, and those were at most 0.5 eV lower.", "As a test of the program alone, VASP made r²SCAN+rVV10 single points on the same structures for 1099 steps of smaller fragments without spin. Its barriers differed from our DFT code's by a mean 0.004 eV (0.6% of their mean size), and by at most 0.03."], "outcome": "The top is a saddle that was converged on DFT's forces, with a negative curvature along its mode. DFT relaxations from its two sides gave the structures before and after it. Those could stop at 0.05 eV/Å, so either may be a shelf and no true minimum.", "top_above_the_reactants_eV": {"rev-vdW-DF2": 1.42, "r²SCAN+rVV10": 1.47, "optB88-vdW": 1.46, "RPBE": 1.5, "range": "0.08 eV, 5% of their mean size (0.05 eV without RPBE)"}, "reaction_energy_eV": {"rev-vdW-DF2": 0.66, "r²SCAN+rVV10": 0.62, "optB88-vdW": 0.68, "RPBE": 0.75, "range": "0.13 eV, 19% of their mean size (0.06 eV without RPBE)", "signs": "agree"}, "rates": {"about": "By transition-state theory, at kT/h over the highest in free energy of the top and the two sides, with no tunnelling, diffusion or count of equivalent paths. Where two fragments meet, a constant is per site, and is to be multiplied by both coverages. The adsorbate's atoms vibrate harmonically on a rigid slab, with imaginary modes and those under 50 cm⁻¹ raised to that, which understates the entropy of what is loosely bound.", "°C": [200, 300, 400], "forward": {"rev-vdW-DF2_zero_point_change_to_the_top_eV": -0.19, "rev-vdW-DF2_prefactor_over_the_top_at_300_°C_per_s": "8.9e+12", "log10_rate_constant_per_s": {"rev-vdW-DF2": [-0.2, 2.2, 3.8], "r²SCAN+rVV10": [-0.8, 1.7, 3.4], "optB88-vdW": [-0.7, 1.8, 3.5], "RPBE": [-1.0, 1.5, 3.3], "range": [0.8, 0.7, 0.5], "range_without_RPBE": [0.6, 0.5, 0.4]}}, "backward": {"rev-vdW-DF2_zero_point_change_to_the_top_eV": -0.07, "rev-vdW-DF2_prefactor_over_the_top_at_300_°C_per_s": "1.1e+13", "log10_rate_constant_per_s": {"rev-vdW-DF2": [5.6, 6.9, 7.9], "r²SCAN+rVV10": [4.6, 6.2, 7.2], "optB88-vdW": [5.4, 6.8, 7.7], "RPBE": [5.7, 7.1, 8.0], "range": [1.1, 0.9, 0.8], "range_without_RPBE": [1.0, 0.7, 0.7]}}}, "in_rev-vdW-DF2": {"apart": {"CH2C*": "C to 1 Ni and 2 Si; C to 1 Ni", "CHC*": "C to 1 Ni and 2 Si; C to 1 Ni and 1 Si", "H*": "H to 1 Si"}, "along_the_path": {"before": {"eV_against_the_top_on_the_structures_mesh": -0.91, "parting_C2–H4_Å": 1.1, "bonded": "C to 1 Ni and 1 Si; C to 1 Si"}, "top": {"eV_against_the_top_on_the_structures_mesh": 0.0, "parting_C2–H4_Å": 1.62, "bonded": "C to 1 Ni and 2 Si; C to 1 Si; H to 1 Si"}, "after": {"eV_against_the_top_on_the_structures_mesh": -0.58, "parting_C2–H4_Å": 3.14, "bonded": "C to 2 Ni and 2 Si; C to 1 Si; H to 1 Si"}}, "at_the_top": {"bonds_to_the_slab_Å": {"C1–Si(s)": [1.83, 2.43], "C1–Ni(s)": [1.93], "C2–Si(s)": [1.89], "H4–Si(s)": [1.68]}, "own_bonds_Å": {"C1–C2": 1.38, "C2–H3": 1.09}, "bader_charge_e": -1.84, "bader_charges_e": {"C1": -1.0, "C2": -0.63, "H3": 0.09, "H4": -0.3}, "work_function_eV": {"clean": 5.01, "with_it": 4.75}, "d_band_centre_of_the_bonded_atoms_when_clean_eV": -1.77, "largest_move_of_a_slab_atom_Å": 0.26, "wavenumbers_cm-1": "1057i 213 333 393 459 561 714 813 985 1152 1360 3042", "structure_Å": "C1 0.00 0.00 0.76; C2 0.78 0.91 1.44; H3 0.98 0.88 2.51; H4 0.25 2.43 1.26; Si(s) 1.98 1.18 0.01; Si(s) -0.23 -1.72 0.18; Ni(s) -1.72 0.17 -0.08; Si(s) -0.30 3.52 0.10"}}, "run_times": ["a search for a fragment's poses with the learned potential PET-MAD (84 atoms): 147 s on 16 vCPUs (AMD EPYC).", "a search for a step's saddles with the learned potential PET-MAD (84 atoms): 1,085 s on 16 vCPUs (Intel Xeon).", "rev-vdW-DF2 search for a saddle and its ends in our DFT code, with the learned potential PET-MAD choosing the steps, 2 runs (84 atoms): 511 to 970 s each on 16 vCPUs (Intel Xeon).", "rev-vdW-DF2 relaxation of a slab in our DFT code (80 atoms): 40 s on 16 vCPUs (Intel Xeon).", "rev-vdW-DF2 single point on a slab in our DFT code, with a search for lower electronic states, 3 runs (80 to 84 atoms): 25 to 288 s each on 16 vCPUs (AMD EPYC, Intel Xeon).", "r²SCAN+rVV10 single point on a slab in our DFT code, with a search for lower electronic states, 2 runs (80 to 84 atoms): 226 to 243 s each on 16 vCPUs (Intel Xeon).", "optB88-vdW single point on a slab in our DFT code, with a search for lower electronic states, 2 runs (80 to 84 atoms): 48 to 53 s each on 16 vCPUs (AMD EPYC, Intel Xeon).", "RPBE single point on a slab in our DFT code, with a search for lower electronic states, 2 runs (80 to 84 atoms): 28 to 69 s each on 16 vCPUs (AMD EPYC, Intel Xeon).", "searches for saddles and their ends with a learned potential, and not DFT (84 atoms): 18 s on one shared H100.", "rev-vdW-DF2 force constants of an adsorbate by finite differences in our DFT code (84 atoms): 329 s on 16 vCPUs (AMD EPYC)."]}